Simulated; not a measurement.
{"formula": "Y2MoCoSi2C", "space_group": "Cm", "property": "relaxed structure and formation energy", "method": {"name": "r²SCAN", "program": "dft", "known_error": "On alloys and other crystals with few anions or none in our tests, it missed measured formation enthalpies by 0.05 eV per atom and volumes by 1.5% on average. Its competing phases and elements may have used any of our builds. Put on one zero, their energies agreed within 0.13 meV per atom in nine of ten, but about one magnetic run in fifty ended in another state."}, "notes": ["A learned potential took the relaxation's first steps, and DFT finished it. No distortion of lower symmetry was looked for, except any that an order of spins or orbitals brings, so the crystal may be unstable against one.", "The hull is built from a list of measured and predicted phases of these elements, in the same method. Most of those were relaxed by a learned potential and then loosely by DFT, which in a few left the potential's cell as it was.", "In our tests the cohesive energies of 22 transition metals missed by 0.4 eV per atom on average, and a compound carries its elements' errors in proportion.", "The states at the Fermi level are averaged over about 0.1 eV.", "A label such as Y1 counts that element's sites, in the structure's order.", "Our list of phases has no other structure of this formula, so none was compared.", "r²SCAN puts the magnetic metals Cr, Fe and Co too low in energy beside many of their compounds, so one that has been made can seem unstable, most of all where that element is among its competing phases. In our tests, the formation energies of CoSb, Co₂P, Zr₂Co, HfCo₂, FeGe, FeSi and Cr₃Si lay about 0.1 to 0.2 eV per atom above measured ones, but those of Pt's alloys with Cr or Fe (CrPt₃, FePt, FePt₃ and Fe₃Pt) lay about as far below."], "structure": {"cell": {"a": 10.901, "b": 3.885, "c": 6.957, "beta": 128.23}, "sites": [["Y", "2a", 0, 0, 0], ["Y", "2a", 0.1341, 0, 0.5953], ["Mo", "2a", 0.3693, 0, 0.2102], ["Co", "2a", 0.7706, 0, 0.3874], ["Si", "2a", 0.4049, 0, 0.596], ["Si", "2a", 0.7017, 0, 0.9848], ["C", "2a", 0.5762, 0, 0.3048]], "relaxed_in": "r²SCAN", "before_relaxation": {"source": "a calculated one from the Open Quantum Materials Database", "space_group": "Cm", "cell": {"a": 10.95, "b": 3.892, "c": 6.991, "beta": 128.1}, "sites": [["Y", "2a", 0, 0, 0], ["Y", "2a", 0.1349, 0, 0.5966], ["Mo", "2a", 0.3687, 0, 0.2095], ["Co", "2a", 0.7725, 0, 0.3903], ["Si", "2a", 0.4078, 0, 0.5997], ["Si", "2a", 0.7014, 0, 0.983], ["C", "2a", 0.5767, 0, 0.3054]]}}, "values": {"formation_energy_eV_per_atom": -0.626, "energy_above_hull_meV_per_atom": 52, "cohesive_energy_eV_per_atom": 5.7, "band_gap_eV": 0.0, "states_at_fermi_level_per_eV_per_atom": 0.62, "unenhanced_sommerfeld_coefficient_mJ_per_K2_per_mol_of_atoms": 1.45, "density_g_per_cm3": 5.75, "volume_Å3_per_atom": 16.53, "magnetic_order": "none", "dimensions_of_bonding": 3, "is_polar": true, "nearest_neighbours_Å": {"Co–C": 1.82, "Mo–C": 1.92, "Co–Si": 2.32, "Y–C": 2.58}, "neighbours": {"Y1 and Y2": "2 C at 2.58 to 2.60 Å (96 to 97° apart), 5 Si at 2.95 to 3.19 Å, 3 Co at 3.15 to 3.35 Å, 3 Mo at 3.12 to 3.36 Å and 1 Y at 3.43 Å [more Si from 3.74 Å]", "Mo": "1 C at 1.92 Å, 3 Si (2 at 2.45 and 1 at 2.46 Å), 2 Co at 2.85 Å and 6 Y at 3.12 to 3.36 Å", "Co": "1 C at 1.82 Å, 3 Si (2 at 2.32 and 1 at 2.41 Å), 2 Mo at 2.85 Å and 6 Y at 3.15 to 3.35 Å", "Si1": "2 Co at 2.32 Å, 1 Mo at 2.46 Å, 1 Si at 2.64 Å and 5 Y (1 at 2.95, 2 at 3.02 and 2 at 3.17 Å) [1 more Y at 3.74 Å]", "Si2": "1 Co at 2.41 Å, 2 Mo at 2.45 Å, 1 Si at 2.64 Å and 5 Y (2 at 2.98, 2 at 3.03 and 1 at 3.19 Å)", "C": "1 Co at 1.82 Å, 1 Mo at 1.92 Å (Co–C–Mo 179°) and 4 Y (2 at 2.58 and 2 at 2.60 Å) [CCoMoY₄ octahedron, angles 83 to 97°]"}, "shortest_distances_of_other_pairs_Å": {"Mo–Mo": 3.88, "Co–Co": 3.88}, "lowest_mixture_of_other_formulas": [{"formula": "YCo2Si2", "space_group": "I4/mmm", "share_of_atoms": 0.357, "formation_energy_eV_per_atom": -0.76, "structure_is_from": "the Materials Project"}, {"formula": "Y2Mo2C3", "space_group": "C2/m", "share_of_atoms": 0.25, "formation_energy_eV_per_atom": -0.446, "structure_is_by_analogy": true}, {"formula": "Y2Mo2Si2C", "space_group": "C2/m", "share_of_atoms": 0.25, "formation_energy_eV_per_atom": -0.666, "structure_is_from": "Alexandria"}, {"formula": "YSi", "space_group": "Cmcm", "share_of_atoms": 0.143, "formation_energy_eV_per_atom": -0.9, "structure_is_from": "the Materials Project"}], "energy_above_that_mixture_meV_per_atom": 52}, "notes_on_the_results": {"notes": ["The formation energy is relative to hcp Y (ferromagnetic in r²SCAN, unlike the real metal; the moments lower that metal by about 40 meV per Y atom), bcc Mo, ferromagnetic fcc Co (lower in r²SCAN than its usual form), diamond Si and graphite.", "No lower state came from starting with parallel or opposed spins."]}, "run_times": {"relaxation_and_ground_state": ["The learned potential PET-OMat, first guess at the structure, which DFT may not use (7 atoms): 11 s on 4 vCPUs (AMD EPYC).", "r²SCAN single point, 6 runs (7 atoms): from 12 s (360 k-points, light settings) to 26 s (360 k-points, spin-polarised, light settings) on 4 vCPUs (AMD EPYC), summing to 2.1 min.", "r²SCAN single point, 5 runs (14 atoms, 180 k-points, spin-polarised, light settings): 18 to 34 s each on 16 vCPUs (AMD EPYC), summing to 2.1 min.", "r²SCAN relaxation (7 atoms, 360 k-points, 6 steps): 13 s on 16 vCPUs (AMD EPYC).", "r²SCAN single point with band energies (7 atoms, 360 k-points, bands at 514 k-points): 13 s on 16 vCPUs (AMD EPYC).", "Together these used 49 vCPU-minutes."]}}